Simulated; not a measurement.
{"series": "Core levels after adsorption of SiMe3(NMe2) on hydroxylated SiO₂", "what_changes": "its form and face", "about": "These values are gathered from the members' own records, and the series may have further members that aren't given here. A pair of members is compared in the methods that have both. The methods disagree on it if two put it in opposite orders, each by more than any stated margin, and it's otherwise too close to tell if one is within that margin. Signs are counted likewise. A percentage is null where the mean size is within the margin. Agreement between methods doesn't show that they're right.", "quantities": [{"quantity": "Si 2p3/2 binding energy from the clean face's vacuum level, in eV", "methods_and_checks": ["Plane-wave PAW DFT in VASP 6.6.1, as the difference of total energies with and without a core hole, corrected on a surface for the hole's periodic images. Each functional takes the same structure, which r²SCAN+rVV10 in our DFT code relaxed, mostly from a learned potential's proposal. Each element's binding energies are tied to one measured line, so the functionals' agreement on their size shows little, and it's their changes between members that test them. The runs have a frozen core, and on our test molecules r²SCAN's 2p shifts of Al, Si, P and S were on average 6 to 7% larger than all-electron PySCF's, by up to 0.6 eV, and some metals' were off by as large a share or more. A small shift whose initial- and final-state parts nearly cancel can be off by a larger one. A member with unlike atoms of an element gives the sort that its note names. Unless the quantity names an element, that atom can be of another element from one member to the next, as the one that binds comes first. Outside metals each face has its own zero, its vacuum level, so a change of binding energy between faces includes that of their potentials, and spectra wouldn't show it as it stands. Members can differ in their site and coverage, and their own records have the known errors."], "members": [{"member": "α-cristobalite SiO₂(101) with 4.9 single silanols per nm²", "note": "2p3/2 of Si in SiMe3(NMe2) (which has no bond to the surface), bonded to N and 3 C; its sort is unchecked against measurements", "r²SCAN": 106.12, "HSE06": 106.14, "PBEsol": 106.08}, {"member": "amorphous SiO₂ with 4.1 OH per nm²", "note": "2p3/2 of Si in SiMe3(NMe2) (which has no bond to the surface), bonded to N and 3 C; its sort is unchecked against measurements", "r²SCAN": 105.99, "HSE06": 106.01, "PBEsol": 105.94}], "agreement": {"margin": 0.1, "all methods": {"on_each_member's_sign": {"agree": 2, "disagree": 0}, "on_each_pair's_order": {"agree": 1, "disagree": 0}}, "HSE06 against r²SCAN": {"on_each_member's_sign": {"agree": 2, "disagree": 0}, "on_each_pair's_order": {"agree": 1, "disagree": 0}, "mean_difference": 0.02, "mean_absolute_difference_as_percent_of_the_mean_size": 0.0, "mean_absolute_difference_in_changes_between_members_as_percent_of_their_mean_size": 0.0}, "PBEsol against r²SCAN": {"on_each_member's_sign": {"agree": 2, "disagree": 0}, "on_each_pair's_order": {"agree": 1, "disagree": 0}, "mean_difference": -0.045, "mean_absolute_difference_as_percent_of_the_mean_size": 0.0, "mean_absolute_difference_in_changes_between_members_as_percent_of_their_mean_size": 7.7}}}, {"quantity": "shift from free SiMe3(NMe2)'s Si bonded to N and 3 C, in eV", "methods_and_checks": ["Plane-wave PAW DFT in VASP 6.6.1, as the difference of total energies with and without a core hole, corrected on a surface for the hole's periodic images. Each functional takes the same structure, which r²SCAN+rVV10 in our DFT code relaxed, mostly from a learned potential's proposal. Each element's binding energies are tied to one measured line, so the functionals' agreement on their size shows little, and it's their changes between members that test them. The runs have a frozen core, and on our test molecules r²SCAN's 2p shifts of Al, Si, P and S were on average 6 to 7% larger than all-electron PySCF's, by up to 0.6 eV, and some metals' were off by as large a share or more. A small shift whose initial- and final-state parts nearly cancel can be off by a larger one. A member with unlike atoms of an element gives the sort that its note names. Unless the quantity names an element, that atom can be of another element from one member to the next, as the one that binds comes first. Outside metals each face has its own zero, its vacuum level, so a change of binding energy between faces includes that of their potentials, and spectra wouldn't show it as it stands. Members can differ in their site and coverage, and their own records have the known errors."], "members": [{"member": "α-cristobalite SiO₂(101) with 4.9 single silanols per nm²", "note": "2p3/2 of Si in SiMe3(NMe2) (which has no bond to the surface), bonded to N and 3 C; counted from free SiMe3(NMe2)'s Si bonded to N and 3 C; its sort is unchecked against measurements", "r²SCAN": 0.26, "HSE06": 0.26, "PBEsol": 0.22}, {"member": "amorphous SiO₂ with 4.1 OH per nm²", "note": "2p3/2 of Si in SiMe3(NMe2) (which has no bond to the surface), bonded to N and 3 C; counted from free SiMe3(NMe2)'s Si bonded to N and 3 C; its sort is unchecked against measurements", "r²SCAN": 0.13, "HSE06": 0.13, "PBEsol": 0.09}], "agreement": {"margin": 0.1, "all methods": {"on_each_member's_sign": {"agree": 1, "disagree": 0, "too_close_to_tell": 1}, "on_each_pair's_order": {"agree": 1, "disagree": 0}}, "HSE06 against r²SCAN": {"on_each_member's_sign": {"agree": 2, "disagree": 0}, "on_each_pair's_order": {"agree": 1, "disagree": 0}, "mean_difference": 0.0, "mean_absolute_difference_as_percent_of_the_mean_size": 0.0, "mean_absolute_difference_in_changes_between_members_as_percent_of_their_mean_size": 0.0}, "PBEsol against r²SCAN": {"on_each_member's_sign": {"agree": 1, "disagree": 0, "too_close_to_tell": 1}, "on_each_pair's_order": {"agree": 1, "disagree": 0}, "mean_difference": -0.04, "mean_absolute_difference_as_percent_of_the_mean_size": 20.5, "mean_absolute_difference_in_changes_between_members_as_percent_of_their_mean_size": 0.0}}}, {"quantity": "N 1s binding energy from the clean face's vacuum level, in eV", "methods_and_checks": ["Plane-wave PAW DFT in VASP 6.6.1, as the difference of total energies with and without a core hole, corrected on a surface for the hole's periodic images. Each functional takes the same structure, which r²SCAN+rVV10 in our DFT code relaxed, mostly from a learned potential's proposal. Each element's binding energies are tied to one measured line, so the functionals' agreement on their size shows little, and it's their changes between members that test them. The runs have a frozen core, and on our test molecules r²SCAN's 2p shifts of Al, Si, P and S were on average 6 to 7% larger than all-electron PySCF's, by up to 0.6 eV, and some metals' were off by as large a share or more. A small shift whose initial- and final-state parts nearly cancel can be off by a larger one. A member with unlike atoms of an element gives the sort that its note names. Unless the quantity names an element, that atom can be of another element from one member to the next, as the one that binds comes first. Outside metals each face has its own zero, its vacuum level, so a change of binding energy between faces includes that of their potentials, and spectra wouldn't show it as it stands. Members can differ in their site and coverage, and their own records have the known errors."], "members": [{"member": "α-cristobalite SiO₂(101) with 4.9 single silanols per nm²", "note": "1s of N in SiMe3(NMe2) (which has no bond to the surface), bonded to 2 C and Si; its sort is unchecked against measurements", "r²SCAN": 404.36, "HSE06": 404.39, "PBEsol": 404.49}, {"member": "amorphous SiO₂ with 4.1 OH per nm²", "note": "1s of N in SiMe3(NMe2) (which has no bond to the surface), bonded to 2 C and Si; its sort is unchecked against measurements", "r²SCAN": 404.5, "HSE06": 404.55, "PBEsol": 404.62}], "agreement": {"margin": 0.1, "all methods": {"on_each_member's_sign": {"agree": 2, "disagree": 0}, "on_each_pair's_order": {"agree": 1, "disagree": 0}}, "HSE06 against r²SCAN": {"on_each_member's_sign": {"agree": 2, "disagree": 0}, "on_each_pair's_order": {"agree": 1, "disagree": 0}, "mean_difference": 0.04, "mean_absolute_difference_as_percent_of_the_mean_size": 0.0, "mean_absolute_difference_in_changes_between_members_as_percent_of_their_mean_size": 14.3}, "PBEsol against r²SCAN": {"on_each_member's_sign": {"agree": 2, "disagree": 0}, "on_each_pair's_order": {"agree": 1, "disagree": 0}, "mean_difference": 0.125, "mean_absolute_difference_as_percent_of_the_mean_size": 0.0, "mean_absolute_difference_in_changes_between_members_as_percent_of_their_mean_size": 7.1}}}, {"quantity": "shift from free SiMe3(NMe2)'s N bonded to 2 C and Si, in eV", "methods_and_checks": ["Plane-wave PAW DFT in VASP 6.6.1, as the difference of total energies with and without a core hole, corrected on a surface for the hole's periodic images. Each functional takes the same structure, which r²SCAN+rVV10 in our DFT code relaxed, mostly from a learned potential's proposal. Each element's binding energies are tied to one measured line, so the functionals' agreement on their size shows little, and it's their changes between members that test them. The runs have a frozen core, and on our test molecules r²SCAN's 2p shifts of Al, Si, P and S were on average 6 to 7% larger than all-electron PySCF's, by up to 0.6 eV, and some metals' were off by as large a share or more. A small shift whose initial- and final-state parts nearly cancel can be off by a larger one. A member with unlike atoms of an element gives the sort that its note names. Unless the quantity names an element, that atom can be of another element from one member to the next, as the one that binds comes first. Outside metals each face has its own zero, its vacuum level, so a change of binding energy between faces includes that of their potentials, and spectra wouldn't show it as it stands. Members can differ in their site and coverage, and their own records have the known errors."], "members": [{"member": "α-cristobalite SiO₂(101) with 4.9 single silanols per nm²", "note": "1s of N in SiMe3(NMe2) (which has no bond to the surface), bonded to 2 C and Si; counted from free SiMe3(NMe2)'s N bonded to 2 C and Si; its sort is unchecked against measurements", "r²SCAN": 0.63, "HSE06": 0.63, "PBEsol": 0.61}, {"member": "amorphous SiO₂ with 4.1 OH per nm²", "note": "1s of N in SiMe3(NMe2) (which has no bond to the surface), bonded to 2 C and Si; counted from free SiMe3(NMe2)'s N bonded to 2 C and Si; its sort is unchecked against measurements", "r²SCAN": 0.77, "HSE06": 0.78, "PBEsol": 0.73}], "agreement": {"margin": 0.1, "all methods": {"on_each_member's_sign": {"agree": 2, "disagree": 0}, "on_each_pair's_order": {"agree": 1, "disagree": 0}}, "HSE06 against r²SCAN": {"on_each_member's_sign": {"agree": 2, "disagree": 0}, "on_each_pair's_order": {"agree": 1, "disagree": 0}, "mean_difference": 0.005, "mean_absolute_difference_as_percent_of_the_mean_size": 0.7, "mean_absolute_difference_in_changes_between_members_as_percent_of_their_mean_size": 7.1}, "PBEsol against r²SCAN": {"on_each_member's_sign": {"agree": 2, "disagree": 0}, "on_each_pair's_order": {"agree": 1, "disagree": 0}, "mean_difference": -0.03, "mean_absolute_difference_as_percent_of_the_mean_size": 4.3, "mean_absolute_difference_in_changes_between_members_as_percent_of_their_mean_size": 14.3}}}, {"quantity": "C 1s binding energy from the clean face's vacuum level, in eV", "methods_and_checks": ["Plane-wave PAW DFT in VASP 6.6.1, as the difference of total energies with and without a core hole, corrected on a surface for the hole's periodic images. Each functional takes the same structure, which r²SCAN+rVV10 in our DFT code relaxed, mostly from a learned potential's proposal. Each element's binding energies are tied to one measured line, so the functionals' agreement on their size shows little, and it's their changes between members that test them. The runs have a frozen core, and on our test molecules r²SCAN's 2p shifts of Al, Si, P and S were on average 6 to 7% larger than all-electron PySCF's, by up to 0.6 eV, and some metals' were off by as large a share or more. A small shift whose initial- and final-state parts nearly cancel can be off by a larger one. A member with unlike atoms of an element gives the sort that its note names. Unless the quantity names an element, that atom can be of another element from one member to the next, as the one that binds comes first. Outside metals each face has its own zero, its vacuum level, so a change of binding energy between faces includes that of their potentials, and spectra wouldn't show it as it stands. Members can differ in their site and coverage, and their own records have the known errors."], "members": [{"member": "α-cristobalite SiO₂(101) with 4.9 single silanols per nm²", "note": "1s of C in SiMe3(NMe2) (which has no bond to the surface), bonded to 3 H and Si; its sort is unchecked against measurements", "r²SCAN": 289.68, "HSE06": 289.69, "PBEsol": 289.68}, {"member": "amorphous SiO₂ with 4.1 OH per nm²", "note": "1s of C in SiMe3(NMe2) (which has no bond to the surface), bonded to 3 H and Si; its sort is unchecked against measurements", "r²SCAN": 289.43, "HSE06": 289.45, "PBEsol": 289.44}], "agreement": {"margin": 0.1, "all methods": {"on_each_member's_sign": {"agree": 2, "disagree": 0}, "on_each_pair's_order": {"agree": 1, "disagree": 0}}, "HSE06 against r²SCAN": {"on_each_member's_sign": {"agree": 2, "disagree": 0}, "on_each_pair's_order": {"agree": 1, "disagree": 0}, "mean_difference": 0.015, "mean_absolute_difference_as_percent_of_the_mean_size": 0.0, "mean_absolute_difference_in_changes_between_members_as_percent_of_their_mean_size": 4.0}, "PBEsol against r²SCAN": {"on_each_member's_sign": {"agree": 2, "disagree": 0}, "on_each_pair's_order": {"agree": 1, "disagree": 0}, "mean_difference": 0.005, "mean_absolute_difference_as_percent_of_the_mean_size": 0.0, "mean_absolute_difference_in_changes_between_members_as_percent_of_their_mean_size": 4.0}}}, {"quantity": "shift from free SiMe3(NMe2)'s C bonded to 3 H and Si, in eV", "methods_and_checks": ["Plane-wave PAW DFT in VASP 6.6.1, as the difference of total energies with and without a core hole, corrected on a surface for the hole's periodic images. Each functional takes the same structure, which r²SCAN+rVV10 in our DFT code relaxed, mostly from a learned potential's proposal. Each element's binding energies are tied to one measured line, so the functionals' agreement on their size shows little, and it's their changes between members that test them. The runs have a frozen core, and on our test molecules r²SCAN's 2p shifts of Al, Si, P and S were on average 6 to 7% larger than all-electron PySCF's, by up to 0.6 eV, and some metals' were off by as large a share or more. A small shift whose initial- and final-state parts nearly cancel can be off by a larger one. A member with unlike atoms of an element gives the sort that its note names. Unless the quantity names an element, that atom can be of another element from one member to the next, as the one that binds comes first. Outside metals each face has its own zero, its vacuum level, so a change of binding energy between faces includes that of their potentials, and spectra wouldn't show it as it stands. Members can differ in their site and coverage, and their own records have the known errors."], "members": [{"member": "α-cristobalite SiO₂(101) with 4.9 single silanols per nm²", "note": "1s of C in SiMe3(NMe2) (which has no bond to the surface), bonded to 3 H and Si; counted from free SiMe3(NMe2)'s C bonded to 3 H and Si (the one at 289.62 eV in r²SCAN, 1.88 Å from its heavy neighbour); its sort is unchecked against measurements. Of its like atoms that share a line, only the one with the hole gives the shift. They differ in the gas, so a step to another member can include a change of atom.", "r²SCAN": 0.06, "HSE06": 0.05, "PBEsol": 0.0}, {"member": "amorphous SiO₂ with 4.1 OH per nm²", "note": "1s of C in SiMe3(NMe2) (which has no bond to the surface), bonded to 3 H and Si; counted from free SiMe3(NMe2)'s C bonded to 3 H and Si; its sort is unchecked against measurements", "r²SCAN": -0.24, "HSE06": -0.24, "PBEsol": -0.3}], "agreement": {"margin": 0.1, "all methods": {"on_each_member's_sign": {"agree": 1, "disagree": 0, "too_close_to_tell": 1}, "on_each_pair's_order": {"agree": 1, "disagree": 0}}, "HSE06 against r²SCAN": {"on_each_member's_sign": {"agree": 1, "disagree": 0, "too_close_to_tell": 1}, "on_each_pair's_order": {"agree": 1, "disagree": 0}, "mean_difference": -0.005, "mean_absolute_difference_as_percent_of_the_mean_size": 3.3, "mean_absolute_difference_in_changes_between_members_as_percent_of_their_mean_size": 3.3}, "PBEsol against r²SCAN": {"on_each_member's_sign": {"agree": 1, "disagree": 0, "too_close_to_tell": 1}, "on_each_pair's_order": {"agree": 1, "disagree": 0}, "mean_difference": -0.06, "mean_absolute_difference_as_percent_of_the_mean_size": 40.0, "mean_absolute_difference_in_changes_between_members_as_percent_of_their_mean_size": 0.0}}}, {"quantity": "shift from free SiMe3(NMe2)'s C bonded to 3 H and N, in eV", "methods_and_checks": ["Plane-wave PAW DFT in VASP 6.6.1, as the difference of total energies with and without a core hole, corrected on a surface for the hole's periodic images. Each functional takes the same structure, which r²SCAN+rVV10 in our DFT code relaxed, mostly from a learned potential's proposal. Each element's binding energies are tied to one measured line, so the functionals' agreement on their size shows little, and it's their changes between members that test them. The runs have a frozen core, and on our test molecules r²SCAN's 2p shifts of Al, Si, P and S were on average 6 to 7% larger than all-electron PySCF's, by up to 0.6 eV, and some metals' were off by as large a share or more. A small shift whose initial- and final-state parts nearly cancel can be off by a larger one. A member with unlike atoms of an element gives the sort that its note names. Unless the quantity names an element, that atom can be of another element from one member to the next, as the one that binds comes first. Outside metals each face has its own zero, its vacuum level, so a change of binding energy between faces includes that of their potentials, and spectra wouldn't show it as it stands. Members can differ in their site and coverage, and their own records have the known errors."], "members": [{"member": "α-cristobalite SiO₂(101) with 4.9 single silanols per nm²", "note": "1s of C in SiMe3(NMe2) (which has no bond to the surface), bonded to 3 H and N; counted from free SiMe3(NMe2)'s C bonded to 3 H and N; its sort is unchecked against measurements", "r²SCAN": 0.05, "HSE06": 0.05, "PBEsol": 0.0}, {"member": "amorphous SiO₂ with 4.1 OH per nm²", "note": "1s of C in SiMe3(NMe2) (which has no bond to the surface), bonded to 3 H and N; counted from free SiMe3(NMe2)'s C bonded to 3 H and N; its sort is unchecked against measurements", "r²SCAN": 0.19, "HSE06": 0.19, "PBEsol": 0.14}], "agreement": {"margin": 0.1, "all methods": {"on_each_member's_sign": {"agree": 1, "disagree": 0, "too_close_to_tell": 1}, "on_each_pair's_order": {"agree": 1, "disagree": 0}}, "HSE06 against r²SCAN": {"on_each_member's_sign": {"agree": 1, "disagree": 0, "too_close_to_tell": 1}, "on_each_pair's_order": {"agree": 1, "disagree": 0}, "mean_difference": 0.0, "mean_absolute_difference_as_percent_of_the_mean_size": 0.0, "mean_absolute_difference_in_changes_between_members_as_percent_of_their_mean_size": 0.0}, "PBEsol against r²SCAN": {"on_each_member's_sign": {"agree": 1, "disagree": 0, "too_close_to_tell": 1}, "on_each_pair's_order": {"agree": 1, "disagree": 0}, "mean_difference": -0.05, "mean_absolute_difference_as_percent_of_the_mean_size": 41.7, "mean_absolute_difference_in_changes_between_members_as_percent_of_their_mean_size": 0.0}}}]}